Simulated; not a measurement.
{"formula": "Ta2MoTe6", "space_group": "C2/m", "property": "one free layer's structure and bands, and the energy to peel it off the crystal", "method": {"name": "r²SCAN+rVV10", "program": "dft", "known_error": "In our tests its exfoliation energies lay within the wide scatter of measurements for three crystals and 35% under the one measurement for a fourth, and of gapless layers only graphene has been compared, whose work function it put 0.3 eV too low."}, "notes": ["The layer's values leave out spin–orbit coupling.", "The shortest contact between the crystal's layers is Te–Te.", "The layer was relaxed with about 14 Å of vacuum between its images, keeping its symmetry, and wasn't tested for distortions or unstable vibrations. Its cell is converged to about 0.3% by its stress, with any steps made between relaxations in fixed cells.", "The space group and the ground state are the bulk crystal's, as are the sizes of the errors in the later notes, though their warnings about the method hold for the layer too."], "caution": "Some of these results are doubtful; see the notes after them.", "structure": {"free_layer": {"layer_group_in_its_standard_setting": "c2/m11", "cell": {"a": 3.631, "b": 9.576, "gamma": 100.93}, "columns": ["element", "x", "y", "height_Å"], "atoms": [["Ta", 0.3569, 0.7138, -0.069], ["Ta", 0.6431, 0.2862, 0.069], ["Mo", 0.0, 0.0, 0.0], ["Te", 0.8919, 0.7838, -1.99], ["Te", 0.5491, 0.0982, -1.908], ["Te", 0.2213, 0.4426, -1.521], ["Te", 0.7787, 0.5574, 1.521], ["Te", 0.4509, 0.9018, 1.908], ["Te", 0.1081, 0.2162, 1.99]], "relaxed_in": "r²SCAN+rVV10"}, "bulk_crystal": {"cell": {"a": 17.672, "b": 3.644, "c": 8.149, "beta": 112.21}, "sites": [["Ta", "4i", 0.3566, 0, 0.7224], ["Mo", "2a", 0, 0, 0], ["Te", "4i", 0.1677, 0, 0.0539], ["Te", "4i", 0.1769, 0, 0.561], ["Te", "4i", 0.4895, 0, 0.2515]], "relaxed_in": "r²SCAN+rVV10", "starting_structure": "a calculated one from the Alexandria database"}}, "values": {"exfoliation_energy_meV_per_Å2": 22.5, "exfoliation_energy_meV_per_atom": 86, "exfoliation_energy_from_a_better_stacking_meV_per_Å2": 23.1, "layer_band_gap_eV": 0.0, "layer_states_at_fermi_level_per_eV_per_atom": 0.29, "layer_band_overlap_eV": 0.23, "layer_work_function_eV": 4.84, "layer_magnetic_order": "none", "layer_thickness_between_outermost_nuclei_Å": 3.98, "layer_strain_when_freed_percent": {"least": -0.9, "greatest": -0.4}, "layer_spacing_in_the_crystal_Å": 7.03, "shortest_contact_between_layers_Å": 3.81}, "ground_state": {"method": "r²SCAN+rVV10", "program": "dft", "energy_above_hull_meV_per_atom": 21, "magnetic_order": "none"}, "notes_on_the_results": {"notes": ["By an estimate from runs of rigid layers, the crystal would gain 0.6 meV/Å² by sliding its layers to another stacking.", "The layer's bands overlap only slightly, and the method makes gaps too narrow, so the real layer may have one."]}, "run_times": {"this_property": ["r²SCAN+rVV10 single point, 15 runs (9 atoms): from 11 s (90 k-points, cell with vacuum) to 62 s (900 k-points) on 16 vCPUs, summing to 8.5 min.", "r²SCAN+rVV10 relaxation in a fixed cell, 4 runs (9 atoms, 90 k-points, cell with vacuum): from 21 s to 23 s (both of those: 5 steps) on 16 vCPUs (AMD EPYC), summing to 87 s.", "r²SCAN+rVV10 single point with band energies, 3 runs (9 atoms, 90 k-points, cell with vacuum): from 15 s (bands at 40 k-points) to 26 s (bands at 54 k-points) on 16 vCPUs (AMD EPYC), summing to 59 s.", "Together these used 2.9 vCPU-hours."]}}